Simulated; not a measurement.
{"formula": "Ca2NF", "space_group": "I4_1/amd", "property": "elastic stiffness", "method": {"name": "r²SCAN, from the stresses under strains of about 1% with the atoms relaxed, at 0 K", "program": "dft", "known_error": "In our tests of r²SCAN on semiconductors and insulators without moments, the bulk modulus was typically 6% from the measured one (167 crystals), and the shear modulus 4%, mostly too high (57)."}, "notes": ["The constants are the independent ones, in Voigt's notation, with x along a and y in the plane of a and b.", "The first three moduli are a polycrystal's, as Hill's means of Reuss's and Voigt's bounds, and they give the sound speeds and the Debye temperature. The hydrostatic bulk modulus is a single crystal's, in the limit of zero pressure. The minimum conductivity is Cahill's estimate of what vibrations alone would carry in the same solid fully disordered, at high temperature, and isn't the crystal's.", "An elastically stable crystal can still have unstable vibrations.", "The remaining notes are on the crystal's structure and ground state.", "The gap in r²SCAN is typically 20 to 30% too narrow, by our tests."], "structure": {"origin_choice": 2, "cell": {"a": 4.878, "c": 10.276}, "sites": [["Ca", "8e", 0, 0.25, 0.1043], ["N", "4a", 0, 0.75, 0.125], ["F", "4b", 0, 0.25, 0.375]], "relaxed_in": "r²SCAN", "starting_structure": "a calculated one from the Alexandria database"}, "values": {"bulk_modulus_GPa": 74.7, "shear_modulus_GPa": 53.7, "young_modulus_GPa": 130, "poisson_ratio": 0.21, "elastically_stable": true, "elastic_constants_GPa": {"C11": 179, "C12": 50.8, "C13": 42.7, "C33": 86.0, "C44": 55.9, "C66": 64.5}, "density_g_per_cm3": 3.07, "hydrostatic_bulk_modulus_GPa": 69.8, "bulk_modulus_bounds_GPa": [69.8, 79.6], "shear_modulus_bounds_GPa": [51.7, 55.8], "universal_anisotropy_index": 0.53, "bulk_over_shear_modulus": 1.39, "young_moduli_along_x_y_z_GPa": [152, 152, 70.1], "linear_compressibilities_along_x_y_z_per_TPa": [2.69, 2.69, 8.96], "longitudinal_sound_speed_km_per_s": 6.9, "transverse_sound_speed_km_per_s": 4.18, "mean_sound_speed_km_per_s": 4.62, "debye_temperature_K": 554, "minimum_lattice_thermal_conductivity_W_per_m_K": 1.4}, "ground_state": {"method": "r²SCAN", "program": "dft", "energy_above_hull_meV_per_atom": 0, "magnetic_order": "none"}, "run_times": {"this_property": ["r²SCAN relaxation in a fixed cell for the elastic constants (8 atoms, 147 k-points, 4 steps): 6 s on 16 vCPUs (AMD EPYC).", "r²SCAN relaxation in a fixed cell for the elastic constants, 4 runs (8 atoms, 147 k-points): from 5 s (1 step) to 15 s (4 steps) on 4 vCPUs (AMD EPYC), summing to 45 s.", "Together these used 4.6 vCPU-minutes."]}}